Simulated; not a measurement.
{"reaction": "TiCl3(NHiPr) → TiHCl3 + HN=CMe2", "what": "β-Hydride elimination from NHiPr in trichloro(isopropylamido)titanium, in the gas", "ligands": {"NHiPr": "isopropylamido"}, "about": "Each species is calculated as one uncharged molecule in vacuum, in its lowest form found, whatever its form in a real solid, liquid or vapour. Molecules are chosen to fill series, and some have never been made.", "series": ["β-Hydride elimination from NHiPr in MCl3(NHiPr), in the gas", "β-Hydride elimination from X in TiCl3X, in the gas"], "method": {"program": "The DFT code, in Gaussian basis sets, with all electrons and scalar relativity (X2C).", "structures": "Shapes, conformers and spins were searched with the learned potential OrbMol-v2. The lowest few of each spin were then relaxed in PBE0-D3(BJ), which also gave the harmonic vibrations. That used x2c-TZVPPall on C and H, and the energies' basis on other atoms.", "energies": "Single points on those structures, each with a search for lower electronic states, in x2c-TZVPPall (quadruple zeta from K on) with added diffuse functions, and with no counterpoise correction. Open shells are unrestricted, and so is a singlet where that lowers it. Each species has the spin that is lowest in ωB97M-V, which is the main method. ωB97M(2) is a double hybrid.", "CCSD(T)": "On restricted Hartree–Fock orbitals, in x2c-TZVPPall, plus MP2's change on going to x2c-QZVPPall with added diffuse functions. Hf to Hg instead have cc-pwCVTZ-PP and cc-pwCVQZ-PP, with core potentials. The valence is correlated, with any shells just under it, and the rest is frozen. It isn't extrapolated to a complete basis.", "thermal_terms": "An ideal gas at 1 bar, of rigid rotors with PBE0-D3(BJ)'s unscaled harmonic vibrations. The entropy of modes under about 100 cm⁻¹ is damped by Grimme's formula. Only one conformer counts, so entropies and free energies of floppy molecules are rough. All the methods share these terms, and the spin–orbit shift.", "charges_and_bond_orders": "Intrinsic charges and spin populations come from the DFT code's own form of intrinsic atomic orbitals, and bond orders are Wiberg–Mayer indices in similar orbitals.", "spin_orbit_coupling": "Only degenerate radicals' first-order lowering is counted, from their PBE0 orbitals, or for a free atom from the DFT code's built-in PBE atom."}, "check_against_measurements": "This kind of step is unchecked, as the check had no such case. On 16 measured enthalpies of reductive elimination (of H2, CH4, SiH4 or a halogen, mostly from groups 13 and 14), ωB97M-V is off by a mean of 11 kJ/mol (3.7%), and passes the marks that were set beforehand.", "check_of_the_search": "Of 139 random reactions that were searched again, with 2.5 times the effort and other random starts, 0 of 263 species and 2 of 32 saddles came out over 4 kJ/mol lower. The largest fall in a barrier was 41 kJ/mol (13%). The reaction enthalpies moved by a mean of 0.1 kJ/mol (0.04%). That leaves out 1 whose repeat hadn't ended.", "products_less_reactants": {"enthalpy_at_298_K_kJ_per_mol": {"ωB97M-V": 204.3, "PBE0-D3(BJ)": 222.0, "r²SCAN-D4": 221.7, "ωB97M(2)": 221.2, "CCSD(T)": 220.2}, "agreement": "The 5 values agree on its sign. They span 18 kJ/mol, or 9% of ωB97M-V's.", "its_parts_kJ_per_mol": {"ωB97M-V electronic energy": 222.0, "spin–orbit shift": 0.0, "PBE0-D3(BJ) zero-point energy": -18.4, "heating to 298 K": 0.6}, "PBE0-D3(BJ)_entropy_at_298_K_J_per_mol_K": 176, "ωB97M-V_Gibbs_energy_at_1_bar_kJ_per_mol": {"298 K": 152, "500 K": 114, "700 K": 76}, "D3(BJ)_dispersion's_part_of_PBE0's_value_kJ_per_mol": 16.7}, "barrier": {"path": "One step, in the reactant's spin, in which a hydrogen moves from the ligand's β carbon to the centre, through a four-membered ring. No other mechanism was searched, and one may be faster.", "search": "It's the lowest found in 16 tries with the learned potential OrbMol-v2, refined in PBE0-D3(BJ). Only the potential's own saddle, which lies close by, was followed downhill to both sides.", "check_against_measurements": "This reaction counts as unchecked, as the check had too few cases like it. A check on 9 measured activation energies (of β-hydride elimination from alkyls of B, Al and Ga, and of the decay of SiH4, Si2H6 and GeH4) missed its marks, as only 5 gave a saddle in PBE0. With ωB97M-V added for such saddles, 9 of the same cases give one, and ωB97M-V is off by a mean of 10 kJ/mol (6.3%), and most on Si2H6, whose saddle lies under its products. Its changes between like molecules are 83% off, and too few are clear for a verdict.", "notes": ["In enthalpy the saddle lies below the separate products, so parting those takes more than this barrier."], "from_the_separate_reactants_to_the_saddle_without_tunnelling": {"enthalpy_at_298_K_kJ_per_mol": {"ωB97M-V": 167.3, "PBE0-D3(BJ)": 173.1, "r²SCAN-D4": 171.9, "ωB97M(2)": 177.8, "CCSD(T)": 176.1}, "agreement": "The 5 values agree on its sign. They span 10 kJ/mol, or 6% of ωB97M-V's.", "its_parts_kJ_per_mol": {"ωB97M-V electronic energy": 180.6, "spin–orbit shift": 0.0, "PBE0-D3(BJ) zero-point energy": -11.8, "heating to 298 K": -1.6}, "PBE0-D3(BJ)_entropy_at_298_K_J_per_mol_K": -6, "ωB97M-V_Gibbs_energy_at_1_bar_kJ_per_mol": {"298 K": 169, "500 K": 169, "700 K": 170}, "D3(BJ)_dispersion's_part_of_PBE0's_value_kJ_per_mol": -2.3}, "saddle_in_PBE0-D3(BJ)": {"imaginary_wavenumber_cm⁻¹": 192, "breaking": [{"bond": "C–H", "length_Å": 1.969, "order": 0.14}, {"bond": "Ti–N", "length_Å": 2.141, "order": 0.45}], "forming": [{"bond": "Ti–H", "length_Å": 1.697, "order": 0.7}], "moving_hydrogen's_intrinsic_charge_e": -0.19, "centre's_intrinsic_charge_e": 1.17, "atoms_Å": "Ti 0.000 0.000 0.000; Cl 1.151 0.449 -1.853; Cl -2.166 -0.360 -0.089; Cl 0.078 1.985 0.978; C 2.428 -2.501 1.321; C 0.995 -2.273 0.968; C -0.017 -2.659 1.998; N 0.601 -2.039 -0.254; H 3.101 -2.107 0.562; H 2.664 -2.053 2.286; H 2.591 -3.579 1.415; H 0.757 -0.384 1.470; H 0.229 -2.253 2.977; H 0.006 -3.752 2.072; H -1.020 -2.359 1.704; H 1.381 -1.989 -0.904"}}, "rates": {"method": "Transition-state theory for this one path, with no tunnelling or recrossing. It's capped where the step or its reverse would outrun the collisions of hard spheres 5 Å across. It's the forward rate alone, in the high-pressure limit, so a small molecule at a reactor's pressure can be far slower, and a surface far faster. The rates aren't checked against measurements, and an error of 10 kJ/mol changes one 8-fold at 300 °C. The methods share their entropies, whose error can be tenfold too, and isn't in the spread.", "200 °C": {"log10_of_the_rate_per_s": {"ωB97M-V": -5.7, "PBE0-D3(BJ)": -6.4, "r²SCAN-D4": -6.2, "ωB97M(2)": -6.9, "CCSD(T)": -6.7}, "spread_across_methods_in_powers_of_ten": 1.2, "in_ωB97M-V": {"set_by": "the saddle", "ΔH_kJ_per_mol": 167, "log10_of_the_prefactor_of_exp(−ΔH/RT)_per_s": 12.7}}, "300 °C": {"log10_of_the_rate_per_s": {"ωB97M-V": -2.4, "PBE0-D3(BJ)": -2.9, "r²SCAN-D4": -2.8, "ωB97M(2)": -3.3, "CCSD(T)": -3.2}, "spread_across_methods_in_powers_of_ten": 1.0, "in_ωB97M-V": {"set_by": "the saddle", "ΔH_kJ_per_mol": 166, "log10_of_the_prefactor_of_exp(−ΔH/RT)_per_s": 12.8}}, "400 °C": {"log10_of_the_rate_per_s": {"ωB97M-V": 0.0, "PBE0-D3(BJ)": -0.5, "r²SCAN-D4": -0.4, "ωB97M(2)": -0.8, "CCSD(T)": -0.7}, "spread_across_methods_in_powers_of_ten": 0.8, "in_ωB97M-V": {"set_by": "the saddle", "ΔH_kJ_per_mol": 166, "log10_of_the_prefactor_of_exp(−ΔH/RT)_per_s": 12.9}}}, "species": [{"species": "TiCl3(NHiPr)", "name": "trichloro(isopropylamido)titanium", "formula": "C3H8Cl3NTi", "spin": "singlet", "starts_relaxed": {"by the learned potential": 24, "by DFT, until clearly higher": 3}, "in_PBE0-D3(BJ)": {"bonds_to_the_centre": [{"ligand": "Cl", "count": 1, "distances_Å": {"Ti–Cl": 2.184}, "bond_order": 1.02, "relaxed_force_constant_N_per_m": 248, "ligand's_intrinsic_charge_e": -0.35}, {"ligand": "Cl", "count": 2, "distances_Å": {"Ti–Cl": 2.2}, "bond_order": 0.95, "relaxed_force_constant_N_per_m": 235, "ligand's_intrinsic_charge_e": -0.38}, {"ligand": "NHiPr", "count": 1, "distances_Å": {"Ti–N": 1.823}, "bond_order": 1.24, "relaxed_force_constant_N_per_m": 399, "ligand's_intrinsic_charge_e": -0.12}], "angles_degrees": {"Cl–Ti–Cl": [109, 113], "Cl–Ti–N": [107]}, "centre's_charge_e": {"intrinsic": 1.24, "Bader": 2.08}, "dipole_moment_D": 3.84, "highest_filled_level_eV": -7.91, "orbital_gap_eV": 5.01, "zero_point_energy_kJ_per_mol": 300.3, "entropy_at_298_K_J_per_mol_K": 456, "strongest_harmonic_infrared_bands_[cm⁻¹,km/mol]": [[471, 64], [502, 143], [530, 133], [709, 56], [1100, 103]], "atoms_Å": "Ti 0.000 0.000 0.000; Cl -0.873 0.764 -1.851; Cl 0.251 1.553 1.539; Cl 1.914 -1.042 -0.306; C -0.854 -3.448 1.638; C -0.940 -1.956 1.913; C -2.004 -1.609 2.941; N -1.171 -1.224 0.673; H -0.073 -3.661 0.907; H -0.629 -3.994 2.556; H -1.805 -3.819 1.248; H 0.031 -1.622 2.299; H -1.803 -2.116 3.886; H -2.990 -1.925 2.591; H -2.029 -0.534 3.122; H -2.047 -1.456 0.218"}}, {"species": "TiHCl3", "name": "trichlorohydridotitanium", "formula": "HCl3Ti", "spin": "singlet", "starts_relaxed": {"by the learned potential": 16, "by DFT, until clearly higher": 3}, "in_PBE0-D3(BJ)": {"bonds_to_the_centre": [{"ligand": "H", "count": 1, "distances_Å": {"Ti–H": 1.659}, "bond_order": 0.88, "relaxed_force_constant_N_per_m": 193, "ligand's_intrinsic_charge_e": -0.21}, {"ligand": "Cl", "count": 3, "distances_Å": {"Ti–Cl": 2.163}, "bond_order": 1.07, "relaxed_force_constant_N_per_m": 265, "ligand's_intrinsic_charge_e": -0.32}], "angles_degrees": {"Cl–Ti–Cl": [115, 116], "Cl–Ti–H": [103]}, "centre's_charge_e": {"intrinsic": 1.16, "Bader": 1.99}, "dipole_moment_D": 0.17, "highest_filled_level_eV": -9.65, "orbital_gap_eV": 6.21, "zero_point_energy_kJ_per_mol": 27.7, "entropy_at_298_K_J_per_mol_K": 336, "strongest_harmonic_infrared_bands_[cm⁻¹,km/mol]": [[114, 4], [404, 9], [452, 59], [573, 292], [1842, 123]], "atoms_Å": "Ti 0.000 0.000 0.000; H 0.394 -1.609 0.091; Cl 0.156 0.405 -2.119; Cl 1.512 0.925 1.239; Cl -2.007 0.037 0.805"}}, {"species": "HN=CMe2", "name": "2-propanimine", "formula": "C3H7N", "smiles": "CC(C)=N", "spin": "singlet"}], "run_times": ["search over shapes, conformers and spins, with the learned potential OrbMol-v2, 3 runs (5 to 16 atoms): 27 to 98 s each on 4 vCPUs (AMD EPYC).", "PBE0-D3(BJ) relaxations and vibrations, in the DFT code (16 atoms): 303 s on 8 vCPUs (AMD EPYC).", "single points in four functionals, with PBE0's charges and bond orders, in the DFT code, 2 runs (16 atoms): 155 to 186 s each on 8 vCPUs (AMD EPYC).", "PBE0-D3(BJ) relaxations and vibrations, in the DFT code, 2 runs (5 to 11 atoms): 34 to 128 s each on 4 vCPUs (AMD EPYC).", "single points in four functionals, with PBE0's charges and bond orders, in the DFT code, 2 runs (5 to 11 atoms): 40 to 56 s each on 4 vCPUs (AMD EPYC).", "CCSD(T) in a triple-zeta basis, and MP2 in a quadruple-zeta one, in the DFT code, 2 runs (16 atoms): 430 to 505 s each on 16 vCPUs (AMD EPYC).", "CCSD(T) in a triple-zeta basis, and MP2 in a quadruple-zeta one, in the DFT code, 2 runs (5 to 11 atoms): 16 to 25 s each on 8 vCPUs (AMD EPYC).", "search for the saddle point, with the learned potential OrbMol-v2 (16 atoms): 221 s on 4 vCPUs (AMD EPYC).", "PBE0-D3(BJ) saddle search and vibrations, in the DFT code (16 atoms): 183 s on 8 vCPUs (AMD EPYC)."]}